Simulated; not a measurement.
{"formula": "AgNO3", "space_group": "R3m", "property": "Raman spectrum", "method": {"name": "harmonic modes at Γ, from force constants, Born charges and Raman tensors by perturbation theory in r²SCAN, with Placzek's formula for a powder's areas at 532 nm and 300 K, off resonance", "program": "The DFT code, with our own scripts for the modes, their symmetries and their areas", "known_error": "In our tests on 40 insulators, half of 110 measured Raman lines were met within 1.4%, and nine in ten within 7%; none of those crystals had an imaginary mode at Γ."}, "notes": ["Strongest means of largest area. Widths aren't calculated, and a narrow line may stand taller.", "Only a few kinds of bond are examined in naming a mode's motion, so it may also stretch others.", "Stability away from Γ wasn't calculated.", "The remaining notes are on the crystal's structure and ground state.", "A real form can lie above another if it is made at high pressure or temperature. DFT can also misrank two forms, as r²SCAN puts rutile above anatase, and hcp Co above bcc.", "r²SCAN puts Cu's and Ag's filled d levels too high, so such a compound's gap is typically 0.8 to 1.5 eV too narrow, and can close."], "caution": "Some of these results are doubtful; see the notes after them.", "structure": {"cell": {"a": 5.087, "c": 8.172}, "sites": [["Ag", "3a", 0, 0, 0], ["N", "3a", 0, 0, 0.4203], ["O", "9b", 0.1423, 0.8577, 0.4179]], "relaxed_in": "r²SCAN", "starting_structure": "a calculated one from the Materials Project"}, "values": {"lines_allowed_by_symmetry": 7, "strongest_line_cm-1": null, "strongest_line_percent_of_area": null, "strongest_line_efficiency_1e-9_per_cm_per_sr": null, "total_efficiency_1e-9_per_cm_per_sr": null, "lines": [{"frequency_cm-1": 85, "symmetry": "A1", "area_percent_of_strongest": null, "kinetic_energy_and_motion": "O 49%, Ag 36%; shifts NO₃ groups"}, {"frequency_cm-1": 118, "symmetry": "E", "area_percent_of_strongest": null, "kinetic_energy_and_motion": "O 53%, Ag 35%; shifts NO₃ groups"}, {"frequency_cm-1": 180, "symmetry": "E", "area_percent_of_strongest": null, "kinetic_energy_and_motion": "O 97%; turns NO₃ groups"}, {"frequency_cm-1": 716, "symmetry": "E", "area_percent_of_strongest": null, "kinetic_energy_and_motion": "O 93%; bends NO₃ groups"}, {"frequency_cm-1": 802, "symmetry": "A1", "area_percent_of_strongest": null, "kinetic_energy_and_motion": "N 77%, O 23%; bends NO₃ groups"}, {"frequency_cm-1": 1076, "symmetry": "A1", "area_percent_of_strongest": null, "kinetic_energy_and_motion": "O 100%; stretches N–O symmetrically"}, {"frequency_cm-1": 1331, "symmetry": "E", "area_percent_of_strongest": null, "kinetic_energy_and_motion": "N 72%, O 28%; stretches N–O antisymmetrically"}], "optical_modes_by_where_symmetry_allows_them": {"Raman and infrared": "3A1 + 4E", "neither Raman nor infrared": "A2"}, "mean_electronic_permittivity": 3.3}, "ground_state": {"method": "r²SCAN", "program": "dft", "energy_above_hull_meV_per_atom": 24, "magnetic_order": "none"}, "notes_on_the_results": {"notes": ["By the unsettled areas, the line of largest area, at 180 cm⁻¹ and of symmetry E, has an efficiency of 460 × 10⁻⁹ per cm and steradian, and 41% of the area of all the transverse lines. Together, they have 1128 × 10⁻⁹ per cm and steradian.", "The line at 1076 cm⁻¹ is 99% as strong as the strongest, so a small error could make them change places.", "No strongest line or area counts as a value, since the structure is unstable as calculated.", "With a least direct gap of only 2.77 eV in r²SCAN, the Raman strengths are rough, and in our test a gap of 1.2 eV gave ZnO the wrong strongest line. They grow fast as a gap narrows, so any error in the gap shows in them, and a laser of 2.33 eV that is near the real gap, or above it, gives other strengths, by resonance.", "An imaginary frequency means that in r²SCAN the crystal would distort along that vibration. Moving the atoms along the vibration at 132i cm⁻¹ would lower the space group to R3.", "Polar modes are given at their transverse frequencies, with only the Raman area that is scattered within about 15 cm⁻¹ of those. Their longitudinal and oblique waves scatter at other frequencies, up to 1430 cm⁻¹, and are left out of the lines, the total and the shares.", "An imaginary mode, A2 at 132i cm⁻¹, isn't Raman-active, and so isn't among the lines.", "The remaining notes are on the crystal's structure and ground state.", "The crystal lies 24 meV per atom above another structure of this formula, one from the Materials Project in space group Pbca."]}, "run_times": {"this_property": ["r²SCAN DFPT Γ-point phonons, permittivity and Born charges with their ground state (5 atoms, 7×7×7 k-mesh, further k-points of its own for the field's response): 12 s on 16 vCPUs (AMD EPYC).", "r²SCAN DFPT Raman tensors and χ⁽²⁾ with their ground state (5 atoms, 6×6×6 k-mesh, further k-points of its own for the field's response): 17 s on 16 vCPUs (AMD EPYC).", "Together these used 7.7 vCPU-minutes."]}}